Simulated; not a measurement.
{"formula": "TlAgZrSeS2", "space_group": "P2_1/m", "property": "relaxed structure and formation energy", "method": {"name": "r²SCAN", "program": "our DFT code", "known_error": "On compounds other than oxides and halides in our tests, it missed measured formation enthalpies by 0.06 eV per atom and volumes by 1.6% on average. Its competing phases and elements may have used any of our builds. Put on one zero, their energies agreed within 0.13 meV per atom in nine of ten, but about one magnetic run in fifty ended in another state."}, "notes": ["The values with spin–orbit coupling rest on a further run, with no atom moved. All the others leave it out. In our tests on six compounds, our DFT code and VASP differed by 0.01 eV per atom on average in the coupling's effect on the formation energy.", "The hull is built from a list of measured and predicted phases of these elements, in the same method. Most of those were relaxed by a learned potential and then loosely by DFT, which in a few left the potential's cell as it was.", "In our tests the cohesive energies of 22 transition metals missed by 0.4 eV per atom on average, and a compound carries its elements' errors in proportion.", "Without spin–orbit coupling, which lowers free atoms of Tl, Pb, Bi and Po, the cohesive energy is too high.", "A label such as S1 counts that element's sites, in the structure's order.", "Our list of phases has no other structure of this formula, so none was compared.", "r²SCAN puts Cu's and Ag's filled d levels too high, so such a compound's gap is typically 0.6 to 1.1 eV too narrow, and can close."], "values": {"formation_energy_eV_per_atom": -1.058, "energy_above_hull_meV_per_atom": 0, "cohesive_energy_eV_per_atom": 4.24, "band_gap_eV": 0.83, "gap_is_direct": false, "least_direct_gap_eV": 0.89, "density_g_per_cm3": 6.22, "volume_Å3_per_atom": 24.33, "magnetic_order": "none", "formation_energy_with_spin_orbit_eV_per_atom": -1.031, "band_gap_with_spin_orbit_eV": 0.83, "least_direct_gap_with_spin_orbit_eV": 0.88, "dimensions_of_bonding": 3, "is_polar": false, "nearest_neighbours_Å": {"Ag–S": 2.49, "Zr–S": 2.59, "Zr–Se": 2.66, "Tl–S": 3.21}, "neighbours": {"Tl": "5 S (2 at 3.21, 1 at 3.44 and 2 at 3.46 Å), 2 Se at 3.37 Å and 2 Ag at 3.67 Å [1 more Se at 3.98 Å]", "Ag": "1 S at 2.49 Å, 3 Se (2 at 2.71 and 1 at 2.78 Å), 2 Ag at 2.81 Å, 2 Zr at 3.21 Å and 2 Tl at 3.67 Å [AgSSe₃ tetrahedron, angles 91 to 118°]", "Zr": "5 S (2 at 2.59, 1 at 2.62 and 2 at 2.64 Å), 1 Se at 2.66 Å and 2 Ag at 3.21 Å [ZrS₅Se octahedron, angles 82 to 103°]", "Se": "1 Zr at 2.66 Å, 3 Ag (2 at 2.71 and 1 at 2.78 Å) and 2 Tl at 3.37 Å", "S1": "1 Ag at 2.49 Å, 2 Zr at 2.59 Å and 3 Tl (1 at 3.44 and 2 at 3.46 Å)", "S2": "3 Zr (1 at 2.62 and 2 at 2.64 Å) and 2 Tl at 3.21 Å"}, "shortest_distances_of_other_pairs_Å": {"Tl–Tl": 3.85, "Zr–Zr": 3.85}, "lowest_mixture_of_other_formulas": [{"formula": "ZrS2", "space_group": "P-3m1", "share_of_atoms": 0.286, "formation_energy_eV_per_atom": -1.793, "structure_is_from": "the Materials Project"}, {"formula": "TlAg3Se2", "space_group": "Pbcn", "share_of_atoms": 0.286, "formation_energy_eV_per_atom": -0.23, "structure_is_by_analogy": true}, {"formula": "Tl2ZrS3", "space_group": "P2_1/m", "share_of_atoms": 0.286, "formation_energy_eV_per_atom": -1.181, "structure_is_from": "the Materials Project"}, {"formula": "TlAgZrSe3", "space_group": "Pnma", "share_of_atoms": 0.143, "formation_energy_eV_per_atom": -0.978, "structure_is_from": "OQMD"}], "energy_above_that_mixture_meV_per_atom": -3}, "structure": {"cell": {"a": 8.364, "b": 3.851, "c": 9.548, "beta": 108.28}, "sites": [["Tl", "2e", 0.268, 0.25, 0.2391], ["Ag", "2e", 0.4324, 0.25, 0.8905], ["Zr", "2e", 0.8178, 0.25, 0.3483], ["Se", "2e", 0.7699, 0.25, 0.0589], ["S", "2e", 0.3743, 0.25, 0.6179], ["S", "2e", 0.9614, 0.25, 0.6348]], "relaxed_in": "r²SCAN", "before_relaxation": {"source": "a calculated one from the Open Quantum Materials Database", "space_group": "P2_1/m", "cell": {"a": 8.106, "b": 3.859, "c": 10.009, "beta": 109.64}, "sites": [["Tl", "2e", 0.2333, 0.25, 0.2096], ["Ag", "2e", 0.4367, 0.25, 0.8889], ["Zr", "2e", 0.8106, 0.25, 0.3502], ["Se", "2e", 0.7813, 0.25, 0.0729], ["S", "2e", 0.3944, 0.25, 0.6301], ["S", "2e", 0.9554, 0.25, 0.6256]]}}, "notes_on_the_results": {"notes": ["DFT reaches this structure both by itself and after a learned potential has taken the relaxation's first steps. No distortion of lower symmetry was looked for, except any that an order of spins or orbitals brings, so the crystal may be unstable against one.", "Through its 2 Se and 5 S, Tl shares faces with 2 Tl, edges with 2 Tl, 3 Ag and 4 Zr, and corners with 3 Ag and 6 Zr. Through its 3 Se and 1 S, Ag shares edges with 3 Tl, 2 Ag and 2 Zr, and corners with 3 Tl, 2 Ag (Ag–Se–Ag 91°) and 1 Zr. Through its 1 Se and 5 S, Zr shares edges with 4 Tl, 2 Ag and 4 Zr, and corners with 6 Tl and 1 Ag.", "The formation energy is relative to hcp Tl, fcc Ag, ω-Zr (lower in r²SCAN than its usual form), trigonal Se and orthorhombic S₈.", "No moments survive from a start with parallel spins.", "The band gap is indirect, from Γ to the zone-boundary point k = (0, 0, 0.5). The least direct gap lies at a point near k = (0.07, 0, −0.17). Here k is in the reciprocal axes of the conventional cell."]}, "run_times": {"relaxation_and_ground_state": ["The learned potential PET-MAD, first guess at the structure, which DFT may not use (12 atoms): 12 s on 4 vCPUs (AMD EPYC).", "Our DFT code, r²SCAN single point, 5 runs (12 atoms): from 18 s (48 k-points) to 40 s (144 k-points) on 4 vCPUs (Intel Xeon), summing to 2.6 min.", "Our DFT code, r²SCAN relaxation, 2 runs (12 atoms): 14 s (140 k-points, 2 steps) and 21 s (60 k-points, 10 steps) on 16 vCPUs (Intel Xeon).", "Our DFT code, r²SCAN relaxation, 2 runs (12 atoms, 36 k-points, 7 steps): 35 to 45 s each on 4 vCPUs (Intel Xeon).", "Our DFT code, r²SCAN single point with band energies (12 atoms, 80 k-points, bands at 137 k-points): 13 s on 16 vCPUs (AMD EPYC).", "Our DFT code, r²SCAN single point with band energies, 2 runs (12 atoms, 80 k-points): 26 s (bands at 11 k-points) and 36 s (bands at 32 k-points) on 4 vCPUs (Intel Xeon).", "Our DFT code, r²SCAN+SOC single point with band energies (12 atoms, 48 k-points, bands at 13 k-points): 23 s on 16 vCPUs (Intel Xeon).", "Together these used 39 vCPU-minutes."]}}